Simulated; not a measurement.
{"formula": "Cs3(BH4)(B12H12)", "space_group": "P23", "property": "large polarons", "method": {"name": "r²SCAN, by Fröhlich's model and Feynman's solution of it, from the band masses, the Born charges and the vibrations at Γ", "program": "dft", "known_error": "In our tests on six simple semiconductors and halides, the electrons' coupling lay within 20% of the value that follows from measurements in five (listed by Devreese, arXiv:cond-mat/0004497) and was half of it in CuCl (whose measured phonon we took from memory), and holes, edges of d or f bands and compounds of Pb, Bi or Po weren't tested."}, "notes": ["Masses are in electron masses, at the polar phonons' energy from each band edge, and α is the Fröhlich coupling. The model leaves out short-range forces, which can trap a carrier whatever its α.", "The remaining notes are on the crystal's structure and ground state.", "The gap in r²SCAN is typically 20 to 30% too narrow, by our tests."], "caution": "Some of these results are doubtful; see the notes after them.", "structure": {"cell": {"a": 7.804}, "sites": [["Cs", "3c", 0, 0.5, 0.5], ["B", "1b", 0.5, 0.5, 0.5], ["B", "12j", 0, 0.1132, 0.184], ["H", "4e", 0.4089, 0.4089, 0.4089], ["H", "12j", 0, 0.1893, 0.3166]], "relaxed_in": "r²SCAN", "starting_structure": "a calculated one from the Materials Cloud three-dimensional crystals database, as copied in the data set Massive Atomic Diversity"}, "values": {"electron_frohlich_coupling": null, "electron_polaron_binding_meV": null, "electron_polaron_mass_m_e": null, "hole_frohlich_coupling": null, "hole_polaron_binding_meV": null, "hole_polaron_mass_m_e": null, "mean_longitudinal_polar_phonon_meV": null}, "ground_state": {"method": "r²SCAN", "program": "dft", "energy_above_hull_meV_per_atom": 33, "magnetic_order": "none"}, "notes_on_the_results": {"notes": ["A vibration at Γ is imaginary, at 61i cm⁻¹, so the crystal would distort. That vibration's kinetic energy is 78% B and 22% H.", "ε∞ is 2.37. What follows is for the undistorted crystal, and leaves out any vibration that stays imaginary with the long wave's own field. By the others, 1/ε∞ − 1/ε₀, as a mean over directions, is 0.322. The longitudinal polar modes that screen most lie between 4 and 16 meV. One mean stands for them only roughly. Of all this, only ε∞ counts as a value.", "Electrons, at Γ: the conductivity mass is 0.48, and α uses ⟨√m⟩² = 0.48. Summed over the polar modes, α is 8.89, and with a mean phonon of 11 meV the length √(ħ/2mω) is 27.5 Å. The polaron is bound by 119 meV, and its mass is 28. The polaron's binding and mass are unsure, since so strongly coupled a carrier may well trap itself and hop, which a large polaron's model doesn't describe. None of these numbers for the electrons counts as a value, since the crystal would distort.", "Holes, at Γ: their bands are flat in some direction, so they have no mass, and the model doesn't apply."]}, "run_times": {"this_property": ["r²SCAN DFPT Γ-point phonons, permittivity and Born charges with their ground state (32 atoms, 3×3×3 k-mesh, further k-points of its own for the field's response): 51 s on 16 vCPUs (AMD EPYC).", "r²SCAN single point with band energies (32 atoms, 3×3×3 k-mesh, bands at 56 k-points): 13 s on 16 vCPUs (AMD EPYC).", "r²SCAN single point with band energies, 2 runs (32 atoms, 3×3×3 k-mesh, bands at 6 k-points): 13 to 19 s each on 4 vCPUs (AMD EPYC).", "Together these used 19 vCPU-minutes."]}}